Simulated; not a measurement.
{"formula": "PbRe2O6", "space_group": "R-3m", "property": "orbital make-up of the electronic states", "method": {"name": "r²SCAN, with Löwdin's projections of the states", "program": "our DFT code", "known_error": "In our tests on 61 crystals, our DFT code and VASP agreed within 0.05 eV on a centre and 1 point on a share nine times in ten, but another choice of orbitals often changes a share by 10 to 60% of itself, and typically moves a centre by 0.1 eV, or by 0.3 for an early metal's d and 0.7 for a metal's p."}, "notes": ["Our DFT code projects the states on free atoms' orbitals, made orthogonal by Löwdin's method, and our own script averages over energy, so counts and shares are approximate.", "A shell's centre is the mean energy of the middle 80% of its filled states, over all its element's atoms, and its marks are the means around their 10% and 90% points. Its count includes its share of the bonds, so a formally empty shell has one too.", "What a shell has below the lowest energy that is counted, as in the 2s bands of N, O and F, is left out, so its count can be short.", "Energies are from the Fermi level, and states are counted down to −12 eV, or −17 for Pb 6s. A shell may have gaps between its marks, so its centre is a mean and needn't be a level. Weight in a distant band can pull a mark far out, and the centre too.", "Densities of states are of both spins, and are converged to about 5%, except beside narrow peaks and in dips. Those at the Fermi level are averaged over about 0.1 eV, so beside a steep edge they take in its tail.", "The rest of the states lies in shells that aren't named, such as most elements' outer s, or in no orbital, as between the atoms. Most metals' empty p shells aren't projected on, so their neighbours' counts and shares take in part of that weight.", "These states are calculated without spin–orbit coupling, which would split Pb 6p and Re 5d.", "The remaining notes are on the crystal's structure and ground state.", "Without a U, r²SCAN can turn an insulating oxide or halide with moments into a metal.", "The magnetic orders were compared without spin–orbit coupling, which is strong on Re, and can change which is lowest.", "r²SCAN can give a metal moments that are too large, or that the real one lacks, and can choose the wrong order."], "caution": "The crystal's structure or ground state is in some doubt; see the notes after the results.", "values": {"filled_shells": {"Pb 6s": {"electrons_per_atom": 1.9, "centre_eV": -7.97, "lower_mark_eV": -9.8, "upper_mark_eV": -3.5}, "Pb 6p": {"electrons_per_atom": 0.9, "centre_eV": -5.14, "lower_mark_eV": -8.0, "upper_mark_eV": -1.8}, "Re 5d": {"electrons_per_atom": 4.4, "centre_eV": -5.0, "lower_mark_eV": -8.8, "upper_mark_eV": -0.3}, "O 2p": {"electrons_per_atom": 4.9, "centre_eV": -5.52, "lower_mark_eV": -8.5, "upper_mark_eV": -3.3}}, "states_at_the_fermi_level_per_eV_per_atom": 0.26, "mean_states_per_eV_per_atom_in_ranges_from_the_fermi_level": {"−1.5 to 0 eV": 0.29, "−0.3 to 0 eV": 0.62, "0 to 0.3 eV": 0.2, "0 to 1.5 eV": 0.41}, "shares_at_the_fermi_level_percent": {"Re 5d": 65, "O 2p": 29, "Pb 6p": 4, "the rest": 2}, "states_at_the_fermi_level_per_eV_per_atom_of_its_element": {"Pb 6s": 0.002, "Pb 6p": 0.093, "Re 5d": 0.77, "O 2p": 0.12}}, "structure": {"cell": {"a": 10.458, "c": 11.148}, "sites": [["Pb", "3a", 0, 0, 0], ["Pb", "6c", 0, 0, 0.3245], ["Re", "18g", 0.3488, 0, 0.5], ["O", "18f", 0.2958, 0, 0], ["O", "18h", 0.0958, 0.9042, 0.8131], ["O", "18h", 0.1529, 0.8471, 0.4779]], "relaxed_in": "r²SCAN", "starting_structure": "a calculated one from the Materials Project"}, "ground_state": {"method": "r²SCAN", "program": "our DFT code", "energy_above_hull_meV_per_atom": 12, "magnetic_order": "antiferromagnetic", "kind_of_order_is_decided_in_this_method": false}, "notes_on_the_results": {"notes": ["Within 1.5 eV of the Fermi level the density of states, per eV and atom and averaged over about 0.1 eV, is highest (0.91) at +1.45 eV. Within 1.5 eV of the Fermi level it is lowest (0.073) at the lower end of that range.", "The remaining notes are on the crystal's structure and ground state.", "The magnetic order is undecided, since the lowest states are too close to rank with confidence.", "Spin–orbit coupling takes the ground state's density of states at the Fermi level from 0.26 to 0.32 per eV per atom."]}, "run_times": {"this_property": ["Our DFT code, r²SCAN single point with density of states (27 atoms, 5×5×5 k-mesh, 10×10×10 k-mesh for the density of states, spin-polarised): 3.5 min on 16 vCPUs (AMD EPYC)."]}}